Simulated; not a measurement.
{"formula": "In2S3", "space_group": "R-3c", "property": "barrier to an ion's migration", "of": {"ion": "In", "charge": 3, "mechanism": "vacancy", "path": "the easiest"}, "method": {"name": "r²SCAN in a supercell, on paths from nudged elastic bands in the learned potential PET-MAD", "program": "The DFT code, with UPET 0.3.1 and ASE 3.30 for the paths"}, "notes": ["The barrier is the least energy, above the lowest form of one isolated vacancy, at which the hops that were found join into an endless path. The energy to make the vacancy, its binding to other defects, and zero-point motion are left out.", "The supercell has 80 atoms and repeats every 13.2 Å, with the crystal's lattice held. The vacancy is made by removing In³⁺, against a uniform background charge, so no polaron goes with it. A real vacancy may take a lower charge than that.", "The potential's own figures and the size corrections come from structures that the learned potential PET-MAD relaxed and DFT didn't. The potential was trained on r²SCAN, and has no notion of charge.", "Each energy has its own size correction, for the strain between the defect and its periodic copies, which the potential finds in a cell of 320 atoms. By a sum over point charges, the charge's interaction with its copies makes the barrier too low by about 1.0 eV divided by the static permittivity, which wasn't calculated.", "The limiting hop is that of DFT's path, and needn't be the one that sets the potential's own barrier.", "The search follows a limited number of forms and hops, and can miss a lower path.", "Fixed settings of the search for hops, unless a run says otherwise: BFGS relaxes the defect's forms to 0.015 eV/Å or for 150 steps, whichever comes first. Each hop is first relaxed halfway along, in up to 5 of the roomiest ways past the atoms in between. Only hops that may bear on a barrier, and a few more, get a band, by one of those ways. Another way gets one only if its middle lies below that band's top, so a lower way can be missed. A band starts with 5 to 9 images between its ends, and has springs of 1 eV/Å² and the improved tangent. FIRE moves it to 0.3 eV/Å or for 25 steps, and then, with its top image climbing and looser limits for the others, to 0.04 eV/Å or for 80 steps. A band that passes a resting place is split there. A top image that hasn't settled is then moved on its own, by BFGS. A hop is given up if its ends relax to other places, if over 0.12 eV/Å is left on its top image, or if an atom jumps over 2.2 Å between images. In a larger cell BFGS relaxes each form and saddle to 0.01 eV/Å or for 110 steps, with a saddle kept from moving along its unstable mode, or along its band if none is found. It counts as lost there if its fastest atom's distance to one of its 4 nearest neighbours changes by over 0.3 Å. Any band still running 120 minutes into the search is stopped, and so is any relaxation at 180 minutes.", "Fixed settings of the denser bands in PET-MAD: up to 12 hops that still have no saddle, and may decide the easiest path or the barrier that was asked for, get such bands from two starts, and keep the lower. Those have 7 to 35 images between their ends, whatever number the run has set, and springs of 5 eV/Å². FIRE moves them whole for up to 250 steps, and only then do their top images climb, by BFGS. They are given up 220 minutes into the search, and in this potential the search's other two limits on time are 180 minutes longer than usual.", "Fixed settings of DFT's correction of a hop: it takes up to 10 quasi-Newton steps, which start from the potential's force constants and move no atom over 0.2 Å. They end once the next is predicted to change the energy by under 0.02 eV, or 0.06 after the last that is allowed, and that change is added. A saddle whose first forces reach 0.15 eV/Å (rms) is also tested by a step off it, if any step is left.", "The remaining notes are on the crystal's structure and ground state.", "The measured crystal that matches it was made under high pressure, and may be only metastable at normal pressure.", "A real form can lie above another if it is made at high pressure or temperature. DFT can also misrank two forms, as r²SCAN puts rutile above anatase, and hcp Co above bcc."], "structure": {"cell": {"a": 6.6, "c": 17.729}, "sites": [["In", "12c", 0, 0, 0.1456], ["S", "18e", 0.2996, 0, 0.25]], "relaxed_in": "r²SCAN", "starting_structure": "a measured one from the Crystallography Open Database"}, "values": {"barrier_eV": 1.16, "path_crosses_the_crystal": "along c", "hops_calculated_in_DFT": [{"between": "two In sites", "length_Å": 3.7, "direction": "along c", "saddle_above_the_lowest_form_eV": 1.16}, {"between": "two In sites", "length_Å": 3.88, "saddle_above_the_lowest_form_eV": 1.19}, {"between": "two In sites", "length_Å": 4.4, "saddle_above_the_lowest_form_eV": 1.2}], "neighbours_of_the_moving_ion": {"at_the_limiting_saddle": "3 S at 2.35 Å", "nearest_other_atom_there": "S at 3.72 Å", "nearest_S_there_had_they_not_moved": "1.98 Å", "nearest_S_when_it_is_on_its_lattice_site": "6 at 2.57 to 2.71 Å"}, "size_correction_in_the_barrier_eV": -0.15, "by_the_learned_potential_alone": {"barrier_eV": 1.15, "energies_along_the_limiting_hop_without_size_correction_eV": [0.28, 0.6, 1.16, 1.39, 1.12, 0.56, 0.3], "limiting_hop_bows_by_Å": 0.0}}, "ground_state": {"method": "r²SCAN", "program": "dft", "energy_above_hull_meV_per_atom": 21, "magnetic_order": "none"}, "notes_on_the_results": {"notes": ["As the potential relaxes it, without DFT, the vacancy can rest in several forms. The lowest turned up only along one of the paths, and is split, with one In between two empty sites that lie 5.16 Å apart (that In has 6 S at 2.65 Å and 6 In at 3.82 Å). Another, which is 0.26 eV higher, is on a single site.", "The path also needs 1 other kind of hop, with a lower saddle, which this calculation left to the potential.", "On the potential's vacancy and saddle, r²SCAN found forces of 0.07 eV/Å (rms). Relaxing them in r²SCAN moved atoms by up to 0.07 Å. That took 1 step for the vacancy and 1 step for the saddle.", "Of 5 candidate hops, the potential has a finished band for each. With no correction for the cell's size, it has the limiting hop's top at 1.39 eV. The lowest hops that this calculation left to the potential are one of 5.16 Å along c, with its top at 0.70 eV; one of 4.82 Å along ⟨2 −2 1⟩, at 1.89 eV.", "Joining hops into one network in all three directions takes 1.19 eV, by a calculation that rests partly on structures which only the potential relaxed.", "In the supercell the potential has 1.25 eV for the saddle that limits its own easiest path, and on the same structures, with no atom moved, a second potential, PET-OMat, has 1.19 eV.", "The remaining notes are on the crystal's structure and ground state.", "The crystal lies 21 meV per atom above another structure of this formula, a measured one (COD 4000813) in space group I4_1/amd.", "At its size, the gap in r²SCAN is typically 20 to 40% too narrow, by our tests, and can be under half the real one."]}, "run_times": {"this_property": ["The learned potential PET-MAD, relaxations and nudged elastic bands for a vacancy's hops, then single points of the smaller cell in PET-OMat (79 atoms, at least 5 paths, minima and saddles relaxed again with 319 atoms): 12 min on 16 vCPUs (AMD EPYC).", "The learned potential PET-MAD, finite-difference Hessian to precondition DFT's steps, 4 runs (79 atoms): 43 to 56 s each on 4 vCPUs (Intel Xeon), summing to 3.3 min.", "r²SCAN single point, 8 runs (79 atoms, 1 k-point, charged cell): 33 to 41 s each on 4 vCPUs (AMD EPYC), summing to 5.0 min.", "Together these used 3.6 vCPU-hours."]}}